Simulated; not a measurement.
{"formula": "ZrF4", "space_group": "P2_1/c", "property": "point defect", "of": {"defect": "Al on Zr's site"}, "method": {"name": "r²SCAN supercell at one k-point, searched from several starting structures in PBEsol, corrected for its size, and set against HSE06's band edges", "program": "VASP 6.6.1, with our DFT code for the band edges and the permittivity, and pydefect 0.10.1 for the correction", "known_error": "Twenty-four acceptors' levels were 0.26 eV from measured ones on average, and mostly too deep; formation energies were 0.5 eV off for Schottky and Frenkel pairs, nearly all in halides, and a like calculation of neutral oxygen vacancies was 0.8 eV off."}, "notes": ["Charges from +1 to −1 were calculated, in a supercell of 80 atoms whose images lie 10.1 Å apart. There, at one mean-value k-point, away from Γ, VASP relaxed twelve defect structures with PBEsol, and then, with r²SCAN, the best at each charge that the defect held. A relaxation stops, often at its first step in the second functional, once it is predicted to gain under 4 meV more in the first or 8 meV in the second, and that gain is counted. One that runs out of steps may have up to 50 meV left. The size correction (after Kumagai and Oba) uses a static permittivity of 8.7 to 12.4 by axis.", "Each charge's spin was chosen at a k-point that splits degenerate levels, and in PBEsol unless another came close there, so a higher one may be the true one. Only the nearest neighbours are listed, so longer bonds may be left out. HSE06 often makes so wide a gap too narrow, by a few tenths of an eV or, in the widest, by over 2 eV, so levels may lie further from one edge or both than is given, and one just inside the true gap may be missed. The edges' error also passes into the formation energies of charged states, and of those with a shallow or localised carrier.", "The remaining notes are on the crystal's structure and ground state.", "The measured crystal that matches it was made under high pressure, and may be only metastable at normal pressure.", "The gap of a halide in r²SCAN is typically 25 to 35% too narrow, by our tests."], "caution": "Some of these results are doubtful; see the notes after them.", "values": {"host_band_gap_eV": 7.84, "stable_charges": [0, -1], "further_charges_may_be_stable": true, "transition_levels": [{"charges": "0/-1", "above_valence_band_eV": 2.41, "below_conduction_band_eV": 5.43}], "formation_energy_with_fermi_level_at_valence_band_top_eV": {"0": 2.97, "-1": 5.38}, "formation_energy_with_fermi_level_in_mid_gap_eV": 1.46, "growth_for_these_energies": {"favours_the_defect": "most", "chemical_potentials_from_elements_at_0_K_eV": {"Al": -12.21, "Zr": -15.87}, "in_equilibrium_with": ["F₂ gas at 1000 K and 1 bar", "solid AlF₃ from the Materials Project"]}, "unpaired_electrons": {"0": 1, "-1": 0}, "capture_of_a_carrier": {"charge_before": 0, "captures": "electron", "zero_phonon_line_eV": 5.43, "relaxation_energy_eV": 2.83, "mean_phonon_energy_meV": 55, "huang_rhys_factor": 51.7, "classical_barrier_to_nonradiative_capture_eV": 0.6, "emission_peak_if_radiative_eV": 2.6, "emission_width_at_300_K_eV": 1.05}}, "structure": {"cell": {"a": 5.589, "b": 5.602, "c": 7.98, "beta": 105.91}, "sites": [["Zr", "4e", 0.2117, 0.1666, 0.1698], ["F", "4e", 0.0053, 0.0399, 0.7086], ["F", "4e", 0.1414, 0.6578, 0.5213], ["F", "4e", 0.3131, 0.2405, 0.4522], ["F", "4e", 0.4827, 0.0423, 0.7348]], "relaxed_in": "r²SCAN", "starting_structure": "a measured one from the Crystallography Open Database"}, "ground_state": {"method": "r²SCAN", "program": "our DFT code", "energy_above_hull_meV_per_atom": 0, "magnetic_order": "none"}, "notes_on_the_results": {"notes": ["Aligned by the mean electrostatic potential, HSE06's valence-band top lies 1.06 eV below r²SCAN's, and its conduction-band bottom 0.49 eV above r²SCAN's, whose gap is 6.29 eV with the supercell's settings. Unless it is said below, a deep level stays put while those edges move, so its depth changes by that edge's shift.", "At a charge of −1, it has 6 F at 1.82 to 1.94 Å, where Zr had 8 F at 2.04 to 2.21 Å (of which 2 F are now 2.67 to 2.78 Å away), and lies 0.4 Å off the site. At a charge of 0, with one unpaired electron and 92% of the atoms' spin on two F, it has 6 F at 1.79 to 1.90 Å, where Zr had 8 F at 2.04 to 2.21 Å (of which 2 F are now 2.80 to 3.07 Å away), and lies 0.6 Å off the site, and one F atom has moved 0.8 Å towards the defect's site. At a charge of +1, with two unpaired electrons and 88% of the atoms' spin on three F, it has 6 F at 1.76 to 1.87 Å, where Zr had 8 F at 2.04 to 2.21 Å (of which 2 F are now 2.96 to 3.09 Å away), and lies 0.7 Å off the site, and one F atom has moved 1.1 Å towards the defect's site.", "At a charge of 0 the defect can capture an electron from the conduction-band bottom, which frees 5.43 eV. The atoms then move, by 7.4 amu^½ Å in mass-weighted distance, and give 2.83 eV to phonons, so the emission peaks at 2.60 eV. Of that relaxation, 0.59 eV is the correction for the cell's size, mostly for the ions' polarisation beyond it. The motion and its forces are only those within the cell. By the forces that set off that motion, the phonons' mean energy is 55 meV, and so the Huang–Rhys factor is 52. That makes the band 0.93 eV wide at half its height in the cold, and 1.05 eV at 300 K. The two states' parabolas cross 0.60 eV up, which is the classical barrier to capture without light. Any error in HSE06's gap passes into these energies. Stiff modes rule the phonons' mean energy, so the Huang–Rhys factor is a lower bound. The electron is taken from its band's edge, though by this method it first traps itself in this crystal, by 0.88 eV, which would lower the zero-phonon line by as much. In our tests in GaN, this method's emission peaks were 0.15 to 0.9 eV too low.", "At a charge of +1, but for the move of the valence-band top to HSE06's, holes are bound hardly more deeply than in the perfect crystal, if at all, and may lie on the host. So that charge isn't counted. Whether a charge more positive than 0 is stable isn't known, since that turns on an energy that this method can't give.", "These numbers aren't settled, and are only for information. With the Fermi level at the valence-band top, the formation energy came out at 1.23 eV at a charge of +1. Counted from the valence-band top, the runs put the level (+1/0) at 1.75 eV.", "F₂ is taken as no richer than at 1000 K and 1 bar, and all else is at 0 K. With the Fermi level less than 2.46 eV below the conduction-band bottom its energy is below zero, so it would form until it had pushed the Fermi level back."]}, "run_times": {"this_property": ["Our DFT code, r²SCAN single point (20 atoms, 40 k-points): 8 s on 4 vCPUs (AMD EPYC).", "Our DFT code, HSE06 single point with band energies (20 atoms, 24 k-points, bands at 4 k-points): 82 s on 16 vCPUs (AMD EPYC).", "Our DFT code, r²SCAN single point with band energies (20 atoms, 90 k-points, bands at 4 k-points): 16 s on 4 vCPUs (AMD EPYC).", "Our DFT code, r²SCAN DFPT Γ-point phonons, permittivity and Born charges with their ground state (20 atoms, 40 k-points, further k-points of its own for the field's response): 41 s on 16 vCPUs (AMD EPYC).", "pydefect, finite-size charge corrections, 13 runs: 2 to 3 s each on 4 vCPUs (AMD EPYC), summing to 30 s.", "Its runs, timed or not, include those on the perfect crystal, and any on an element, but not those behind its hull of competing phases."]}}